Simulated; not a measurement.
{"formula": "Tl2PbTa2O7", "space_group": "I4/mmm", "property": "spin–orbit splittings at the band edges", "method": {"name": "r²SCAN with spin–orbit coupling", "program": "dft", "known_error": "In our tests on 11 semiconductors with no atom heavier than tellurium, r²SCAN's split-off energies were typically 5% under the measured ones (in Carrier and Wei, arXiv:cond-mat/0403409), while its gaps are usually too narrow, and its spin splittings have had only one test against measurement (Sakano et al., arXiv:1205.3005)."}, "notes": ["The bands, and so the gap, were made self-consistent with spin–orbit coupling, with no atom moved.", "The crystal has an inversion, which with time reversal keeps every level twofold, so no band's spins are split.", "Coordinates of k are in the reciprocal axes of the conventional cell.", "The remaining notes are on the crystal's structure and ground state.", "The gap in r²SCAN is typically 20 to 30% too narrow, by our tests."], "structure": {"cell": {"a": 3.977, "c": 23.219}, "sites": [["Tl", "4e", 0, 0, 0.1951], ["Pb", "2a", 0, 0, 0], ["Ta", "4e", 0, 0, 0.4081], ["O", "2b", 0, 0, 0.5], ["O", "4e", 0, 0, 0.3281], ["O", "8g", 0, 0.5, 0.0843]], "relaxed_in": "r²SCAN", "starting_structure": "a calculated one, made by putting other elements into a structure from the Materials Project or the Crystallography Open Database and relaxing it with the learned potential PET-OMat"}, "values": {"r²SCAN_gap_without_the_coupling_eV": 2.31, "r²SCAN_gap_with_the_coupling_eV": 2.28, "valence_top_at": "near k = (0.48, 0, 0.62)", "conduction_bottom_at": "Γ", "valence_spin_splitting_meV": 0, "valence_spin_splitting_coefficient_α_eV_Å": 0, "conduction_spin_splitting_meV": 0, "conduction_spin_splitting_coefficient_α_eV_Å": 0}, "ground_state": {"method": "r²SCAN", "program": "dft", "energy_above_hull_meV_per_atom": 20, "magnetic_order": "none"}, "notes_on_the_results": {"notes": ["Without the coupling, the valence edge at the zone-boundary point k = (0.5, 0, 0.5) has three levels within 293 meV. With it, the second pair of levels there lies 219 meV lower than the first, and the third 301 meV lower. The closest fit to one threefold level has a split-off energy of 38 meV. That doesn't count as a value, since unrelated levels can fit so small an energy by chance.", "Without the coupling, the conduction edge isn't a threefold level that lies clear of the other bands, so it gets no split-off energy."]}, "run_times": {"this_property": ["r²SCAN+SOC single point with band energies (12 atoms, 49 k-points, with a search for the band edges over many further k-points): 16 s on 16 vCPUs (Intel Xeon)."]}}